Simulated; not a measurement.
{"formula": "SrMg14NiO16", "space_group": "P4/mmm", "property": "effective masses", "method": {"name": "r²SCAN+U without spin–orbit coupling or phonons, as the bare bands' conductivity masses, averaged over each edge's carriers at 300 K", "program": "The DFT code and BoltzTraP2 26.3.1"}, "notes": ["A carrier's mass is the harmonic mean over directions.", "The distance to the next band is the least at one k-point, among the states within 0.1 eV of the edge.", "The moments are held in their order, which a real crystal may have lost at 300 K. Another order, even of nearly the same energy, can halve or double a heavy mass.", "Values are capped at 50 mₑ. A heavier mass is only rough, and the interpolation's noise can make it far too light.", "The calculated cell is nearly 32 copies of a smaller one. That folds the bands, so the next band can be the same one, brought from another wavevector.", "These masses can depend strongly on the U, and with the same U two codes differed by a quarter in one of our tests. Real carriers in such a crystal may hop as small polarons, which are left out.", "The remaining notes are on the crystal's structure and ground state.", "In our tests on oxides of divalent Mn or Ni, the gap in r²SCAN with a U was mostly too narrow, by up to 1.8 eV.", "r²SCAN+U can choose the wrong magnetic order, or give one to a crystal that really has none."], "caution": "Some of these results are doubtful; see the notes after them.", "structure": {"cell": {"a": 8.547, "c": 4.337}, "sites": [["Sr", "1a", 0, 0, 0], ["Mg", "2f", 0, 0.5, 0], ["Mg", "4j", 0.2564, 0.2564, 0], ["Mg", "4m", 0.2598, 0, 0.5], ["Mg", "4o", 0.2526, 0.5, 0.5], ["Ni", "1c", 0.5, 0.5, 0], ["O", "1b", 0, 0, 0.5], ["O", "1d", 0.5, 0.5, 0.5], ["O", "2e", 0, 0.5, 0.5], ["O", "4k", 0.2507, 0.2507, 0.5], ["O", "4l", 0.2721, 0, 0], ["O", "4n", 0.2538, 0.5, 0]], "relaxed_in": "r²SCAN+U (U = 2.4 eV on Ni)", "starting_structure": "a calculated one from the Materials Project"}, "values": {"electron_mass_mₑ": "over 50", "electron_masses_by_direction_mₑ": {"in the ab plane": "over 50", "along c": "over 50"}, "electron_density_of_states_mass_mₑ": 19, "effective_density_of_conduction_states_at_300_K_per_cm3": 2.1e+21, "distance_to_the_next_conduction_band_of_its_spin_eV": 0.19, "hole_mass_mₑ": 0.77, "hole_masses_by_direction_mₑ": {"in the ab plane": "over 50", "along c": 0.26}, "hole_density_of_states_mass_mₑ": 5.2, "effective_density_of_valence_states_at_300_K_per_cm3": 3e+20, "distance_to_the_next_valence_band_of_its_spin_eV": 0.69}, "ground_state": {"method": "r²SCAN+U", "program": "dft", "energy_above_hull_meV_per_atom": 99, "magnetic_order": "antiferromagnetic"}, "notes_on_the_results": {"notes": ["Electrons: 430 mₑ in the ab plane and 79 along c, with a harmonic mean of 170. Their density-of-states mass, with all bands and valleys, is 18.9 mₑ. At the edge's own wavevector, the next band of its spin lies 0.20 eV higher. Among the states within 0.1 eV of the edge, that vertical distance falls to about 0.19 eV.", "Holes: 4900 mₑ in the ab plane and 0.26 along c, with a harmonic mean of 0.77. Their density-of-states mass, with all bands and valleys, is 5.20 mₑ. At the edge's own wavevector, the next band of its spin lies 0.94 eV lower. Among the states within 0.1 eV of the edge, that vertical distance falls to about 0.69 eV."], "on_the_method": {"known_error": "We have no test on magnets or on bands as narrow as its electrons', whose masses depend strongly on the functional and the U, and whose real carriers often hop as small polarons."}}, "run_times": {"this_property": ["r²SCAN+U single point with band energies, 10 runs (64 atoms, 81 k-points, spin-polarised): from 35 s (bands at 1 k-point) to 8.8 min (bands at 218 k-points) on 16 vCPUs (Intel Xeon), summing to 45 min.", "BoltzTraP2, band interpolation and Boltzmann transport (64 atoms, 8 bands, 526 irreducible k-points): 11 s on 4 vCPUs (Intel Xeon).", "Together these used 12 vCPU-hours."]}}